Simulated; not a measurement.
{"formula": "FeNi9Cu2", "space_group": "P4/mmm", "property": "magnetocrystalline anisotropy and orbital moments", "method": {"name": "r²SCAN with spin–orbit coupling, in the projected form, by second variation, summed by tetrahedra", "program": "dft", "known_error": "On 20 ferromagnetic metals in our tests, given their measured structures and orders, it had the measured easy direction for 16 and the anisotropy constant within a factor of two for 10, but another order can reverse its sign. r²SCAN has no unique form for spins that can tilt. On 60 random magnets with small cells, in the DFT code but with smearing, older PAW data and coarser k-meshes, the spin–orbit part in its multicollinear form, which we trust less, differed from the projected form's by a median of 21%, and had the other sign for 6. In the projected form, second variation came within 10% of self-consistent runs for 56 of the 58 of those that had both."}, "notes": ["The anisotropy is for 0 K, and includes the dipolar energy. We haven't tested the orbital moments against measurements.", "An element's sites are numbered as they come in the structure.", "The remaining notes are on the crystal's structure and ground state.", "r²SCAN puts the magnetic metals Cr, Fe and Co too low in energy beside many of their compounds, so one that has been made can seem unstable, most of all where that element is among its competing phases.", "r²SCAN can give a metal moments that are too large, or that the real one lacks, and can choose the wrong order."], "structure": {"cell": {"a": 3.506, "c": 10.489}, "sites": [["Fe", "1a", 0, 0, 0], ["Ni", "1c", 0.5, 0.5, 0], ["Ni", "2e", 0, 0.5, 0.5], ["Ni", "2h", 0.5, 0.5, 0.333], ["Ni", "4i", 0, 0.5, 0.1658], ["Cu", "2g", 0, 0, 0.3342]], "relaxed_in": "r²SCAN", "starting_structure": "a calculated one from the Alexandria database"}, "values": {"anisotropy_constant_MJ_per_m3": -0.24, "anisotropy_energy_meV_per_magnetic_atom": -0.02, "easy_plane_at_right_angles_to": "c", "direction_is_clear_of_the_k_point_error": true, "field_that_turns_it_out_of_the_plane_T": 0.79, "spin_magnetisation_T": 0.78, "orbital_moments_μB": {"spins along c": {"Fe": 0.051, "Ni1": 0.041, "Ni2": 0.042, "Ni3": 0.053, "Ni4": 0.041, "Cu": 0.003}, "spins along a": {"Fe": 0.05, "Ni1": 0.04, "Ni2": 0.045, "Ni3": 0.047, "Ni4": 0.044, "Cu": 0.002}}}, "ground_state": {"method": "r²SCAN", "program": "dft", "energy_above_hull_meV_per_atom": 36, "magnetic_order": "ferromagnetic"}, "notes_on_the_results": {"notes": ["Spin–orbit coupling is added to the collinear state by second variation. In r²SCAN the spin moments within atomic spheres are Fe 3.14, Ni1 0.77, Ni2 0.58, Ni3 0.64, Ni4 0.72 μB. The magnetic atoms are taken to be those of Fe, Ni1, Ni2, Ni3 and Ni4.", "The spins lie in the plane at right angles to c. Along c they cost 0.0195 meV per magnetic atom more, so K = −0.243 MJ/m³, to within about 0.065 from the k-points and how they are summed.", "In meV per magnetic atom, the energy along a less that along c is made of −0.0187 from spin–orbit coupling in second variation with smearing, +0.0054 from removing the smearing and −0.0063 from the dipolar fields between the atoms (without a sample's shape). Half the change in each element's spin–orbit energy is Fe −0.0039, Ni −0.0198, Cu +0.0050. That splits what two elements cause together equally between them, and would add up to the first part if second order were exact.", "Orbital moments are means over a site's atoms, projected on orthogonalised (Löwdin) atomic orbitals, in second variation, and positive where parallel to the atom's spin.", "As a magnet it has no easy axis, and so no magnetic hardness.", "The dipolar part is summed over the spin density of the run without spin–orbit coupling. It leaves out each atom's field on itself, taking an atom to be all the points that lie nearest to it.", "In its projected form, r²SCAN sees the spin density only along the direction that is being tested, so a tilt of the spins away from that direction has no exchange field.", "The finest k-mesh has 2,304 points. The directions' energies are summed on it by tetrahedra, which have no smearing but converge more slowly with the k-mesh. The density, the spin and orbital moments and the elements' shares have a Gaussian smearing of 0.1 eV. The PAW data and the cutoff, of 561 eV, are the defaults of the DFT code."]}, "run_times": {"this_property": ["r²SCAN single point (12 atoms, 288 k-points, spin-polarised): 36 s on 4 vCPUs (Intel Xeon).", "NumPy and SciPy, dipolar sum over the spin density: 7 s on 4 vCPUs (Intel Xeon).", "r²SCAN single point with force-theorem magnetic anisotropy, continued from the converged state (12 atoms, 288 k-points, 2,304-point k-mesh for the non-self-consistent bands, spin-polarised): 5.4 min on 4 vCPUs (Intel Xeon).", "Together these used 24 vCPU-minutes."]}}